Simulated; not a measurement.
{"formula": "BiNiIrO6", "space_group": "P4_2nm", "property": "band gap", "method": {"name": "HSE06, without phonons or spin–orbit coupling", "program": "The DFT code (and the DFT code for the ground state's spin–orbit coupling)", "known_error": "In our tests on 44 magnetic insulators of 3d metals, HSE06 missed the measured gap, mostly an edge of absorption, by 0.7 eV on average, and was usually too wide."}, "notes": ["Whether the gap is direct is judged in the zone of the magnetic cell, which is twice as large as the crystal's primitive cell and folds its bands.", "Spin–orbit coupling, which is left out, may change this gap.", "An atomic sphere holds only a third to three quarters of a 4d or 5d ion's spin.", "The remaining notes are on the crystal's structure and ground state.", "The magnetic orders were compared without spin–orbit coupling, which is strong on Ir, and can change which is lowest.", "r²SCAN+U can choose the wrong magnetic order, or give one to a crystal that really has none."], "caution": "Some of these results are doubtful; see the notes after them.", "structure": {"cell": {"a": 4.68, "c": 9.576}, "sites": [["Bi", "2a", 0, 0, 0], ["Ni", "2a", 0, 0, 0.3307], ["Ir", "2a", 0, 0, 0.6668], ["O", "4c", 0.18, 0.18, 0.503], ["O", "4c", 0.1938, 0.1938, 0.8176], ["O", "4c", 0.2079, 0.2079, 0.171]], "relaxed_in": "r²SCAN+U (U = 2.4 eV on Ni)", "starting_structure": "a calculated one from the Alexandria database"}, "values": {"band_gap_eV": 1.3, "gap_type": "indirect", "least_direct_gap_eV": 1.4, "band_gap_with_spin_orbit_eV": null, "sizes_of_the_largest_moments_within_atomic_spheres_μB": {"Ni": 1.7, "Ir": 0.86, "O": 0.15}}, "ground_state": {"method": "r²SCAN+U", "program": "The DFT code, and the DFT code for spin–orbit coupling, in r²SCAN's locally collinear form", "energy_above_hull_meV_per_atom": 9, "band_gap_eV": 0.42, "band_gap_with_spin_orbit_eV": 0.45, "magnetic_order": "antiferromagnetic"}, "notes_on_the_results": {"notes": ["HSE06 can hold up moments and open a false gap in a compound of a 4d or 5d metal that is really a metal, as many ruthenates and molybdates are.", "HSE06 with spin–orbit coupling isn't set up here for magnets. The change that the coupling makes in r²SCAN+U would leave a gap of 1.32 eV, but what it does to this partly filled shell there needn't hold in HSE06.", "The remaining notes are on the crystal's structure and ground state.", "That build's U acts on slightly different orbitals, and its runs started from the ground state's moments, but not from its filling of the orbitals. The two runs' gaps are 0.45 eV with the coupling and 0.43 eV without it. The gap with the coupling is given as it stands, so its difference from the ground state's own gap includes the change of PAW data.", "With spin–orbit coupling, Ir's spin density can point many ways within each atom, and r²SCAN has no unique form for that. The run with it takes the locally collinear form, which follows the spin's direction at each point. The gap and Ir's spin can depend strongly on that choice, and on the code. The projected form, which is the DFT code's default and takes only the spin along one axis, tends to give narrower gaps, and the multicollinear form wider ones. None is known to be the most accurate."]}, "run_times": {"this_property": ["HSE06 single point with band energies (36 atoms, 32 k-points, bands at 3 k-points, spin-polarised): 2.1 min on 32 vCPUs (AMD EPYC)."]}}